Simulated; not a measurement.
{"formula": "NaV2O5", "space_group": "Pmmn", "property": "the electronic and static permittivities, Born charges and optical vibrations at Γ", "method": {"name": "the dielectric response, starting from the crystal as relaxed in r²SCAN+rVV10", "program": "our DFT code", "run_in": "r²SCAN+rVV10, with PBEsol+U's ε∞", "by_quantity": ["birefringence: PBEsol+U, on the structure from r²SCAN+rVV10, of the electrons alone, at long wavelengths; in size", "electronic permittivity: PBEsol+U, on the structure from r²SCAN+rVV10", "refractive index: PBEsol+U, on the structure from r²SCAN+rVV10, of the electrons alone, at long wavelengths"], "in_general": "Perturbation theory gives the electronic permittivity and, except in most magnets, the Born charges. Where it can't take the ground state's functional, another stands in. Harmonic vibrations give the ions' part. Against measurements, r²SCAN's electronic permittivity was typically 5% off (HSE06's 2%), at worst 31% high or 66% low, and the top frequency 3%. Across 120 crystals, r²SCAN's static permittivity was typically 4% off below 20, and 21% above. Our DFT code gives the electrons' response and force constants. A repeat uses VASP. Our own scripts take slopes where runs give only forces or Berry phases, impose symmetry and sum rules, find the modes, and apply Gonze and Lee's formulas."}, "caution": "Some of these results are doubtful; see the notes after them.", "values": {"electronic_permittivity": "8.6 (in PBEsol+U, on the structure from r²SCAN+rVV10)", "static_permittivity": 13.4, "refractive_index": "2.932 (in PBEsol+U, on the structure from r²SCAN+rVV10)", "birefringence": "2.154 (in PBEsol+U, on the structure from r²SCAN+rVV10)", "lowest_optical_vibration_at_Γ_in_cm⁻¹": "97 (in r²SCAN+rVV10)", "highest_vibration_at_Γ_without_the_longitudinal_shift_in_cm⁻¹": "1002 (in r²SCAN+rVV10)", "highest_vibration_at_Γ_with_the_longitudinal_shift_in_cm⁻¹": 1058}, "structure": {"origin_choice": 2, "cell": {"a": 3.59, "b": 11.222, "c": 4.666}, "sites": [["Na", "2a", 0.25, 0.25, 0.1436], ["V", "4e", 0.25, 0.5978, 0.385], ["O", "2b", 0.25, 0.75, 0.5092], ["O", "4e", 0.25, 0.0727, 0.4912], ["O", "4e", 0.25, 0.6134, 0.0419]], "relaxed_in": "r²SCAN+rVV10", "starting_structure": "a measured one from the Crystallography Open Database"}, "notes_on_the_results": {"notes": ["Our DFT code calculated the vibrations at Γ and the Born charges in r²SCAN+rVV10, from the forces and the Berry phases with atoms moved, for the relaxed crystal, in its magnetic order and averaged over that order's domains. Perturbation theory here doesn't take that functional with spin, so the electronic permittivity is PBEsol+U's, on the same structure. HSE06 gave no electronic permittivity. The response to a field didn't converge with the k-points of our usual mesh, and no finer one was run. So PBEsol stood in, with a U of 2.4 eV on V. In our tests PBEsol+U's value was 8 to 34% above HSE06's in seven magnets, so it doesn't compare well with another crystal's in HSE06.", "Electronic permittivity ε∞, with the ions held: 5.14 along a, 16.84 along b and 3.80 along c, with a mean of 8.60. Well below the gap and above the vibrations, the mean gives a refractive index of 2.932, and the birefringence is 2.154.", "Born charges in e, as means over directions: Na +1.01 (principal values +0.62, +1.07 and +1.34), V +3.29 (principal values +1.78, +3.69 and +4.41), O1 +0.29 (principal values −1.07, −0.88 and +2.81), O2 −2.74 (principal values −3.91, −3.81 and −0.50), O3 −1.20 (principal values −2.56, −0.69 and −0.35).", "Static permittivity, with the ions free and the cell held: 10.2 along a, 23.5 along b and 6.48 along c, with a mean of 13.4. Of the 4.80 that the ions add to the mean, 1.32 comes from the vibration at 581 cm⁻¹ (kinetic energy 76% O and 24% V), 1.07 from that at 518 cm⁻¹ (70% O and 30% V) and 0.60 from that at 543 cm⁻¹ (100% O). The lowest vibration that adds 0.1 or more is at 152 cm⁻¹ (87% Na), and adds 0.11. The polar vibrations' mean frequency, weighted by what each adds and taken over inverse squares, is 338 cm⁻¹.", "Optical vibrations at Γ, without the longitudinal shift, run from 97 to 1002 cm⁻¹, and number 45. The lowest one's kinetic energy is 40% V, 38% O and 22% Na, and the highest one's 75% O and 25% V. With the field that a long polar wave brings, the highest frequency in any direction is 1058 cm⁻¹.", "For comparison, the crystal was relaxed again and calculated wholly in PBEsol, with a U of 2.4 eV on V, without dispersion forces. Its volume there is 4.5% larger. That gives a mean electronic permittivity of 8.29 and no firm static one, with the lowest vibration at 325i cm⁻¹."], "on_the_method": {"caveats": ["Our DFT code calculated the vibrations at Γ and the Born charges in r²SCAN+rVV10, from the forces and the Berry phases with atoms moved, for the relaxed crystal, in its magnetic order and averaged over that order's domains. Perturbation theory here doesn't take that functional with spin, so the electronic permittivity is PBEsol+U's, on the same structure. HSE06 gave no electronic permittivity. The response to a field didn't converge with the k-points of our usual mesh, and no finer one was run. So PBEsol stood in, with a U of 2.4 eV on V. In our tests PBEsol+U's value was 8 to 34% above HSE06's in seven magnets, so it doesn't compare well with another crystal's in HSE06."]}}, "run_times": {"this_calculation": ["Our DFT code, r²SCAN+rVV10 finite-difference Γ-point phonons with their ground state (32 atoms, 72 k-points, spin-polarised): 3.7 h on 16 vCPUs (Intel Xeon).", "Our DFT code, r²SCAN+rVV10 single point with Berry-phase polarisation, 27 runs (32 atoms, 196 k-points, spin-polarised): 2.5 to 15 min each on 16 vCPUs, summing to 3.7 h.", "Our DFT code, HSE06 single point (32 atoms, 20 k-points, spin-polarised): 9.2 min on 16 vCPUs (Intel Xeon).", "Our DFT code, HSE06 DFPT permittivity and Born charges with their ground state (32 atoms, 20 k-points, spin-polarised): 2.0 h on 32 vCPUs (Intel Xeon).", "Our DFT code, PBEsol+U single point (32 atoms, 24 k-points, spin-polarised): 42 s on 4 vCPUs (AMD EPYC).", "Our DFT code, PBEsol+U single point, 3 runs (32 atoms, spin-polarised): from 30 s (108 k-points) to 54 s (96 k-points) on 16 vCPUs, summing to 2.0 min.", "Our DFT code, PBEsol+U single point with band energies, 4 runs (32 atoms, spin-polarised): from 57 s (108 k-points, bands at 114 k-points) to 2.2 min (96 k-points, bands at 126 k-points) on 16 vCPUs, summing to 6.5 min.", "Our DFT code, PBEsol+U DFPT permittivity and Born charges with their ground state (32 atoms, 72 k-points, 576-point k-mesh for the field's response in a reduced basis, spin-polarised): 13 min on 32 vCPUs (AMD EPYC).", "Our DFT code, PBEsol+U relaxation (32 atoms, 48 k-points, spin-polarised, 7 steps): 73 s on 16 vCPUs (AMD EPYC).", "Our DFT code, PBEsol+U DFPT Γ-point phonons, permittivity and Born charges with their ground state (32 atoms, 60 k-points, 576-point k-mesh for the field's response in a reduced basis, spin-polarised): 20 min on 32 vCPUs (AMD EPYC).", "Together these used 205 vCPU-hours."]}}